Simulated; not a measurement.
{"material": "amorphous Si₈₈Sr₇Ge₅ oxide", "family": "silicate glasses and oxynitrides", "design": {"base": "Si", "second": "Ge", "second_percent": 5, "third": "Sr", "third_percent": 7, "fourth": null, "fourth_percent": 0, "nitrogen": 0}, "nominal_atomic_percent": {"Ge": 1.71, "O": 65.87, "Si": 30.03, "Sr": 2.39}, "method": "The learned potential PET-MAD-S 1.6 cooled 6 melts of about 100 atoms (starting temperature 4200 to 4500 K) at 92 to 99 K/ps, with its pressure corrected to DFT's, to 45% of their starting temperature, and then to 300 K in a few ps. r²SCAN+rVV10 then relaxed each glass's atoms and volume at 0 K. Springs kept the hot anions from pairing. So fast a quench leaves more disorder than a real glass has, and the composition may really crystallise or unmix. VASP then calculated the cells in r²SCAN+rVV10 at one k-point, without spin. A cell counts as relaxed if no force is over 0.15 eV/Å. A learned potential proposes how the ions follow a strain or a field, and directions in which it slides are pinned. That can leave one cell's modulus a fifth too high. The moduli are Voigt's averages, an upper bound. Neighbours are counted within 1.32 times the cation's usual distance to its three nearest anions, and their means are over the cations. The mean bond length averages each kind of bond's median. The formation energy is from the elements' crystals and molecules, whose runs had their own cutoff and k-meshes, with no correction. The electrons' responses are plain r²SCAN's. The spectrum is of independent electrons on a finer mesh, with the empty bands raised by HSE06's shift. Tauc's line is fitted where α is 30,000 to 200,000 per cm, and no gap is given where it ends well below the cells' lowest transitions. The index is at 633 nm, from ε∞ in a finite field, with that spectrum's dispersion.", "check_against_measurements": {"summary": "Against measurements on dense films and bulk glasses of oxides and oxynitrides, this method's mean error, and its root-mean-square error in a change, were: density 1% low and 5% (45 cases); Young's modulus 18% low and 21% (29 cases); index 1% high and 3% (34 cases); dielectric constant κ 3% low and 37% (76 cases); Tauc gap 13% low and 23% (31 cases, and 1 with no value). Over amorphous materials of all sorts, they were 1% high and 2% for 50 bond lengths, and 1% high and 13% for 53 coordination numbers. No formation energy or thermal conductivity was compared.", "properties": {"density": {"bar": "met", "least_change_taken_as_resolved": "12%"}, "Young's modulus": {"bar": "missed, with an error in a change of 21% (23% among films), against a bar of 11% and 64% for predicting no change", "least_change_taken_as_resolved": "26%"}, "refractive index": {"bar": "missed, with an error in a change of 4.1% among films, against a bar of 3.5% and 19% for predicting no change", "least_change_taken_as_resolved": "7%"}, "dielectric constant κ": {"bar": "missed, with an error in a change of 37% (45% among films), against a bar of 15% and 90% for predicting no change", "least_change_taken_as_resolved": "45%"}, "Tauc gap": {"bar": "missed, with an error in a change of 23%, against a bar of 9% and 39% for predicting no change", "least_change_taken_as_resolved": "26%"}, "mean bond length": {"bar": "missed, with an error in a change of 2.7% among films, against a bar of 2% and 22% for predicting no change", "least_change_taken_as_resolved": "4%"}, "mean coordination number": {"bar": "missed, with an error in a change of 13% (15% among films), against a bar of 10% and 69% for predicting no change", "least_change_taken_as_resolved": "17%"}}}, "density_g_per_cm3": {"mean": 2.442, "standard_error": 0.022, "cells": 5}, "youngs_modulus_gpa": {"mean": 63.34, "standard_error": 2.74, "cells": 5}, "refractive_index": {"mean": 1.484, "standard_error": 0.002, "cells": 3}, "static_dielectric_constant": {"mean": 4.288, "standard_error": 0.13, "cells": 3}, "tauc_gap_ev": {"mean": 6.26, "standard_error": 0.116, "cells": 3}, "mean_coordination": {"mean": 4.135, "standard_error": 0.036, "cells": 5}, "mean_bond_length_angstrom": {"mean": 1.721, "standard_error": 0.015, "cells": 5}, "formation_energy_ev_per_atom": {"mean": -2.918, "standard_error": 0.013, "cells": 5}, "reuss_lower_bound_on_youngs_modulus_gpa": 55.427, "neighbours": {"Ge": {"O": {"number": 4.111, "median_distance_angstrom": 1.748}}, "O": {"Ge": {"number": 0.112, "median_distance_angstrom": 1.748}, "Si": {"number": 1.83, "median_distance_angstrom": 1.623}, "Sr": {"number": 0.195, "median_distance_angstrom": 2.623}}, "Si": {"O": {"number": 4.013, "median_distance_angstrom": 1.623}}, "Sr": {"O": {"number": 5.818, "median_distance_angstrom": 2.623}}}, "spectrum": {"note": "Near and below the gap it includes the defect states that so fast a quench leaves.", "photon_energy_ev": [5.3, 5.8, 6.3, 6.8, 7.3, 7.8, 8.3, 8.8, 9.3], "epsilon_2": [0.002, 0.006, 0.016, 0.037, 0.12, 0.203, 0.324, 0.429, 0.602]}, "notes_on_the_results": {"remarks": ["Cell 2 gave no relaxation. The relaxation stalled.", "HSE06's highest filled and lowest empty levels at Γ, which may be a defect's, lie 5.24, 5.31, 5.60 eV apart in the cells. It puts the six levels on each side of the gap 1.12 eV further apart, on average, than r²SCAN does.", "Tauc's line is fitted to the cells' mean r²SCAN spectrum of independent electrons, raised by that much, where α is 30,000 to 200,000 cm⁻¹. α first reaches 10,000 cm⁻¹ at 6.90 eV and 100,000 cm⁻¹ at 8.70 eV.", "The cells' own indices are 1.481, 1.488, 1.482, and those cells' mean density is 2.422 g/cm³."]}, "run_times": ["melt and quench on the learned potential PET-MAD-S 1.6 (with VASP's single points, to correct its pressure), 6 runs (99 to 100 atoms): 6,653 to 11,837 s each on 4 vCPUs (AMD EPYC).", "r²SCAN+rVV10 relaxation in VASP, 6 runs (99 to 100 atoms): 352 to 4,398 s each on 16 vCPUs (AMD EPYC, Intel Xeon).", "r²SCAN response to a field in VASP, 3 runs (100 atoms): 1,042 to 2,389 s each on 16 vCPUs (AMD EPYC, Intel Xeon).", "r²SCAN response to a field in VASP (again, by damped steps, as the Born charges had missed their sum rule), 3 runs (100 atoms): 1,578 to 3,229 s each on 16 vCPUs (AMD EPYC).", "r²SCAN+rVV10 force constants in VASP, 3 runs (100 atoms): 1,188 to 1,644 s each on 16 vCPUs (AMD EPYC).", "r²SCAN+rVV10 elastic constants in VASP, 5 runs (99 to 100 atoms): 2,691 to 4,018 s each on 16 vCPUs (AMD EPYC).", "HSE06 levels in VASP, 3 runs (100 atoms): 163 to 269 s each on 16 vCPUs (AMD EPYC, Intel Xeon).", "r²SCAN optical spectrum in VASP, 3 runs (100 atoms): 655 to 831 s each on 16 vCPUs (AMD EPYC, Intel Xeon)."]}